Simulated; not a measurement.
{"formula": "CsMnAs", "space_group": "P4/nmm", "property": "altermagnetism and spin splitting", "method": {"name": "r²SCAN+rVV10", "program": "our DFT code", "known_error": "Its classing of a given order agreed with a second analysis for all 137 antiferromagnets in our tests, so it is as sure as the calculated order and structure."}, "notes": ["In the calculated order, spins are opposed in all of the Mn–Mn pairs at 3.10 Å and in none at 4.39 Å. The real crystal's pattern can be another.", "The remaining notes are on the crystal's structure and ground state.", "Without a U, the gap in r²SCAN+rVV10 of a compound with moments on an open d shell can be several times too narrow.", "r²SCAN+rVV10 can choose the wrong magnetic order, or give one to a crystal that really has none."], "caution": "The crystal's structure or ground state is in some doubt; see the notes after the results.", "structure": {"origin_choice": 2, "cell": {"a": 4.389, "c": 8.779}, "sites": [["Cs", "2c", 0.25, 0.25, 0.3537], ["Mn", "2a", 0.75, 0.25, 0], ["As", "2c", 0.25, 0.25, 0.8413]], "relaxed_in": "r²SCAN+rVV10", "starting_structure": "a calculated one from the Materials Project"}, "values": {"is_altermagnet": false, "largest_spin_moment_within_a_sphere_μB": 4.08}, "measured": ["Measured: ordered moment 4.07 μB (powder, for Mn, 10 K, neutron diffraction)."], "ground_state": {"method": "r²SCAN+rVV10", "program": "our DFT code", "energy_above_hull_meV_per_atom": 0, "magnetic_order": "antiferromagnetic"}, "repeats": [{"of": "an analysis of altermagnetism", "report": ["VASP calculated it again in r²SCAN+rVV10, from its magnetic order and with no atom moved. The largest moment in an atom's sphere is 4.09 μB, where it was 4.08.", "Spin symmetry: it isn't an altermagnet, since a translation takes one spin's atoms to the other's, which makes the two spins' bands the same at every k-point. None of the orders that the ground state searched is one.", "VASP made no search of its own for magnetic orders."], "run_times": {"this_calculation": ["VASP, r²SCAN+rVV10 single point (12 atoms, 18 k-points, spin-polarised, light settings): 7.2 min on 4 vCPUs (AMD EPYC).", "VASP, r²SCAN+rVV10 single point (12 atoms, 64 k-points, spin-polarised): 7.6 min on 16 vCPUs (Intel Xeon).", "Together these used 2.5 vCPU-hours."]}}], "notes_on_the_results": {"notes": ["It isn't an altermagnet, since a translation takes one spin's atoms to the other's, which makes the two spins' bands the same at every k-point. None of the orders that were searched is one.", "The remaining notes are on the crystal's structure and ground state.", "The crystal's relaxation moved far from the starting structure."]}}